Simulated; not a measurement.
{"formula": "Ti4AlCN2", "space_group": "P6_3/mmc", "property": "phonon-limited electrical resistivity", "method": {"name": "Harmonic phonons and their coupling to the electrons by linear response in r²SCAN, without spin–orbit coupling, and then the Boltzmann equation, whose result our own script scales to the converged plasma energy", "program": "dft", "known_error": "In our tests it gave 0.35 to 1.6 times the measured resistivities of 37 compounds, and typically 0.85 times."}, "notes": ["The mesh of phonons stands for a supercell 12 Å wide. The electrons' smearing of 0.4 eV, with which the phonons were calculated, can hide a weak charge-density wave. For the sums over the Fermi surface, the phonons and their coupling were interpolated onto a much denser mesh.", "The resistivity that is given without an axis is the inverse of the conductivity's mean over directions, the mean free path is a mean too, and the plasma energy a root mean square.", "In our tests on 20 superconductors, λ in r²SCAN was typically 1.5 times the value inferred from experiment."], "caution": "Some of these results are doubtful; see the notes after them.", "values": {"resistivity_300K_microohm_cm": 97, "resistivity_by_axis_300K_microohm_cm": {"a": 84, "c": 140}, "resistivity_rise_300K_percent_per_K": 0.48, "resistivity_77K_microohm_cm": 4.7, "resistivity_of_8nm_wire_along_best_of_three_axes_300K_microohm_cm": 110, "current_weighted_mean_free_path_300K_nm": 3.2, "drude_lifetime_300K_fs": 12, "electronic_thermal_conductivity_by_wiedemann_franz_300K_W_per_m_K": 7.6, "plasma_energy_eV": 2.1, "plasma_energy_by_axis_eV": {"a": 2.3, "c": 1.6}, "root_mean_square_fermi_speed_1e6_m_per_s": 0.21, "states_of_both_spins_at_fermi_level_per_eV_per_atom": 0.41, "electron_phonon_coupling_lambda": 0.45, "transport_electron_phonon_coupling": 0.44, "phonon_energy_below_which_half_of_the_transport_coupling_lies_meV": 37, "phonon_energy_below_which_half_of_the_resistivity_at_77K_lies_meV": 29}, "structure": {"cell": {"a": 3.003, "c": 23.45}, "sites": [["Ti", "4e", 0, 0, 0.1551], ["Ti", "4f", "1/3", "2/3", 0.0528], ["Al", "2c", "1/3", "2/3", 0.25], ["C", "2a", 0, 0, 0], ["N", "4f", "1/3", "2/3", 0.6068]], "relaxed_in": "r²SCAN", "starting_structure": "a calculated one, made by putting other elements into a structure from the Materials Project or the Crystallography Open Database and relaxing it with the learned potential PET-OMat"}, "ground_state": {"method": "r²SCAN", "program": "dft", "energy_above_hull_meV_per_atom": 9, "magnetic_order": "none"}, "notes_on_the_results": {"notes": ["In μΩ cm, the resistivity is 1207 times the transport coupling, λ_tr, over the square of the plasma energy in eV, times 0.78 for how fully 300 K excites the phonons, and times 0.98 for the rest: the current favours the states that scatter least, and the bands change within kT of the Fermi level. The rise with temperature and the value at 77 K are by Ziman's formula, which at 77 K lay 10 to 80% above the full Boltzmann equation in our tests.", "The wire is a square one along a, the best of three directions at right angles, whose walls scatter every electron diffusely. Wires in other directions may differ: in our two tests on cubic metals, they gave up to 7% more in NiAl, and about twice as much in ReO₃.", "The mean free path isn't scaled to the converged plasma energy, and its convergence with the mesh for the Fermi surface wasn't checked. With an eighth of the points on the mesh for the Fermi surface, the resistivity comes out within 1%, and the wire's differs by under 1%. The full mesh's density of states is within 3% of the converged one. The phonons' own mesh wasn't refined. At q = (0, 0, 0.5) and q = (0.5, 0, 0.5) in the reciprocal axes of the cell that is given, where a distortion would double the primitive cell, the phonons are merely interpolated, so an instability there could be missed."]}, "run_times": {"this_property": ["r²SCAN single point, 2 runs (16 atoms): 5 s (64 k-points) and 18 s (768 k-points) on 4 vCPUs (Intel Xeon).", "r²SCAN relaxation (16 atoms, 288 k-points, 4 steps): 13 s on 16 vCPUs (Intel Xeon).", "r²SCAN DFPT electron–phonon coupling with its ground state, Boltzmann resistivity and Eliashberg equations (16 atoms, 432 k-points, 16-point q-mesh, 8,192-point fine k- and q-mesh): 92 min on 60 vCPUs (Intel Xeon).", "Together these used 92 vCPU-hours."]}}